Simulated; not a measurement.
{"formula": "Ca4HoO(BO3)3", "space_group": "Cm", "property": "orbital make-up of the electronic states", "method": {"name": "r²SCAN, with Löwdin's projections of the states", "program": "our DFT code", "known_error": "In our tests on 61 crystals, our DFT code and VASP agreed within 0.05 eV on a centre and 1 point on a share nine times in ten, but another choice of orbitals often changes a share by 10 to 60% of itself, and typically moves a centre by 0.1 eV, or by 0.3 for an early metal's d and 0.7 for a metal's p."}, "notes": ["Our DFT code projects the states on free atoms' orbitals, made orthogonal by Löwdin's method, and our own script averages over energy, so counts and shares are approximate.", "A shell's centre is the mean energy of the middle 80% of its filled states, over all its element's atoms, and its marks are the means around their 10% and 90% points. Its count includes its share of the bonds, so a formally empty shell has one too.", "What a shell has below the lowest energy that is counted, as in the 2s bands of N, O and F, is left out, so its count can be short.", "Energies are from the valence-band top, and states are counted down to −12 eV. A shell may have gaps between its marks, so its centre is a mean and needn't be a level. Weight in a distant band can pull a mark far out, and the centre too.", "The shares of the highest filled and the lowest empty state are means over any states that are degenerate with them. Those within 0.3 eV can differ, since a flatter band nearby can outweigh that state.", "The empty d shell of Ca is projected on for the shares, and not for the counts.", "The d shells of Ca and Ho are wide enough to take in part of the neighbours' states, so their weight in the filled states can be too high.", "The remaining notes are on the crystal's structure and ground state.", "Ho is calculated as trivalent, with its 4f electrons held in the core, so their moment and levels are left out. Its PAW file is pslibrary's, regenerated with an added f projector that was set by agreement with VASP.", "The gap in r²SCAN is usually too narrow, but the 4f levels that are left out, above all Pr's and Tb's, can really lie inside a wide gap, and make the real one narrower still."], "caution": "Some of these results are doubtful; see the notes after them.", "structure": {"cell": {"a": 8.05, "b": 15.956, "c": 3.514, "beta": 101.18}, "sites": [["Ca", "4b", 0, 0.1119, 0], ["Ca", "4b", 0.1198, 0.317, 0.324], ["Ho", "2a", 0.3619, 0, 0.6757], ["B", "2a", 0.7306, 0, 0.3717], ["B", "4b", 0.3078, 0.1936, 0.7534], ["O", "2a", 0.1912, 0, 0.0971], ["O", "2a", 0.556, 0, 0.2751], ["O", "4b", 0.1487, 0.1731, 0.5569], ["O", "4b", 0.3172, 0.4253, 0.42], ["O", "4b", 0.331, 0.2679, 0.9529], ["O", "4b", 0.4432, 0.14, 0.7471]], "relaxed_in": "r²SCAN", "starting_structure": "a calculated one from the Open Quantum Materials Database"}, "values": {"filled_shells": {"Ho 5d": {"electrons_per_atom": 1.2, "centre_eV": -2.33, "lower_mark_eV": -5.0, "upper_mark_eV": -0.8}, "B 2p": {"electrons_per_atom": 1.1, "centre_eV": -4.13, "lower_mark_eV": -4.7, "upper_mark_eV": -3.2}, "O 2p": {"electrons_per_atom": 5.1, "centre_eV": -2.28, "lower_mark_eV": -5.0, "upper_mark_eV": -0.5}}, "shares_within_0.3_eV_of_the_valence_band_top_percent": {"O 2p": 95, "Ca 3d": 3, "the rest": 2}, "shares_within_0.3_eV_of_the_conduction_band_bottom_percent": {"Ca 3d": 28, "Ho 5d": 9, "O 2p": 5, "B 2p": 2, "the rest": 56}, "shares_of_the_highest_filled_state_percent": {"O 2p": 96, "Ca 3d": 3, "the rest": 1}, "shares_of_the_lowest_empty_state_percent": {"Ca 3d": 20, "Ho 5d": 3, "O 2p": 2, "B 2p": 2, "the rest": 73}}, "ground_state": {"method": "r²SCAN", "program": "our DFT code", "energy_above_hull_meV_per_atom": 5, "magnetic_order_without_4f_moments": "none"}, "notes_on_the_results": {"notes": ["The rest of the states lies in shells that aren't named, such as most elements' outer s, or in no orbital, as between the atoms. At the conduction-band bottom it is so large that the named shells are a poor description. Most metals' empty p shells aren't projected on, so their neighbours' counts and shares take in part of that weight."]}, "run_times": {"this_property": ["Our DFT code, r²SCAN single point with density of states, 2 runs (18 atoms, 112 k-points, 1,024-point k-mesh for the density of states): 55 to 67 s each on 16 vCPUs (AMD EPYC).", "Of these, the runs added for the analysis of the shells (methods run: r²SCAN) used 18 vCPU-minutes.", "Of these, the runs added for the analysis of the band edges (methods run: r²SCAN) used 15 vCPU-minutes.", "A calculation may also rest on runs that weren't added for it."]}}